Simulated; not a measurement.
{"formula": "Ca6AgGa2", "space_group": "P4_2/mnm", "property": "orbital make-up of the electronic states", "method": {"name": "r²SCAN, with Löwdin's projections of the states", "program": "our DFT code", "known_error": "In our tests on 61 crystals, our DFT code and VASP agreed within 0.05 eV on a centre and 1 point on a share nine times in ten, but another choice of orbitals often changes a share by 10 to 60% of itself, and typically moves a centre by 0.1 eV, or by 0.3 for an early metal's d and 0.7 for a metal's p."}, "notes": ["Our DFT code projects the states on free atoms' orbitals, made orthogonal by Löwdin's method, and our own script averages over energy, so counts and shares are approximate.", "A shell's centre is the mean energy of the middle 80% of its filled states, over all its element's atoms, and its marks are the means around their 10% and 90% points. Its count includes its share of the bonds, so a formally empty shell has one too.", "Energies are from the Fermi level, and states are counted down to −12 eV, or −17 for Ga 4s and Ga 4p. A shell may have gaps between its marks, so its centre is a mean and needn't be a level. Weight in a distant band can pull a mark far out, and the centre too.", "Densities of states are of both spins, and are converged to about 5%, except beside narrow peaks and in dips. Those at the Fermi level are averaged over about 0.1 eV, so beside a steep edge they take in its tail.", "The rest of the states lies in shells that aren't named, such as most elements' outer s, or in no orbital, as between the atoms. Most metals' empty p shells aren't projected on, so their neighbours' counts and shares take in part of that weight.", "The empty d shell of Ca is projected on for the shares, and not for the counts.", "The d shell of Ca is wide enough to take in part of the neighbours' states, so its weight at the Fermi level can be too high."], "structure": {"cell": {"a": 10.041, "c": 5.247}, "sites": [["Ca", "4f", 0.3817, 0.3817, 0], ["Ca", "8i", 0.0335, 0.301, 0], ["Ag", "2a", 0, 0, 0], ["Ga", "4g", 0.287, 0.713, 0]], "relaxed_in": "r²SCAN", "starting_structure": "a calculated one from the Alexandria database"}, "values": {"filled_shells": {"Ag 4d": {"electrons_per_atom": 9.9, "centre_eV": -5.39, "lower_mark_eV": -5.5, "upper_mark_eV": -5.2}, "Ga 4s": {"electrons_per_atom": 1.7, "centre_eV": -5.74, "lower_mark_eV": -6.3, "upper_mark_eV": -3.1}, "Ga 4p": {"electrons_per_atom": 3.7, "centre_eV": -1.2, "lower_mark_eV": -2.7, "upper_mark_eV": -0.4}}, "states_at_the_fermi_level_per_eV_per_atom": 0.33, "mean_states_per_eV_per_atom_in_ranges_from_the_fermi_level": {"−1.5 to 0 eV": 0.64, "−0.3 to 0 eV": 0.37, "0 to 0.3 eV": 0.45, "0 to 1.5 eV": 0.8}, "shares_at_the_fermi_level_percent": {"Ca 3d": 55, "Ga 4p": 19, "Ga 4s": 1, "the rest": 25}, "states_at_the_fermi_level_per_eV_per_atom_of_its_element": {"Ca 3d": 0.27, "Ag 4d": 0.012, "Ga 4s": 0.018, "Ga 4p": 0.28}}, "ground_state": {"method": "r²SCAN", "program": "our DFT code", "energy_above_hull_meV_per_atom": 45, "magnetic_order": "none"}, "notes_on_the_results": {"notes": ["Within 1.5 eV of the Fermi level the density of states, per eV and atom and averaged over about 0.1 eV, is highest (1.47) at the upper end of that range. Within 1.5 eV of the Fermi level it is lowest (0.32) at +0.05 eV."]}, "run_times": {"this_property": ["Our DFT code, r²SCAN single point with density of states, 2 runs (18 atoms, 112 k-points, 637-point k-mesh for the density of states): 52 to 58 s each on 16 vCPUs (Intel Xeon).", "Of these, the runs added for the analysis of the shells (methods run: r²SCAN) used 15 vCPU-minutes.", "Of these, the runs added for the analysis of the Fermi level (methods run: r²SCAN) used 14 vCPU-minutes.", "A calculation may also rest on runs that weren't added for it."]}}